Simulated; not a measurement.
{"formula": "C3H10N2TeZn", "space_group": "Pbcm", "property": "spin–orbit splittings at the band edges", "method": {"name": "r²SCAN with spin–orbit coupling", "program": "dft", "known_error": "In our tests on 11 semiconductors with no atom heavier than tellurium, r²SCAN's split-off energies were typically 5% under the measured ones (in Carrier and Wei, arXiv:cond-mat/0403409), while its gaps are usually too narrow, and its spin splittings have had only one test against measurement (Sakano et al., arXiv:1205.3005)."}, "notes": ["The bands, and so the gap, were made self-consistent with spin–orbit coupling, with no atom moved.", "The crystal has an inversion, which with time reversal keeps every level twofold, so no band's spins are split.", "Coordinates of k are in the reciprocal axes of the conventional cell.", "The remaining notes are on the crystal's structure and ground state.", "The gap in r²SCAN+rVV10 is typically 20 to 30% too narrow, by our tests."], "values": {"r²SCAN_gap_without_the_coupling_eV": 3.66, "r²SCAN_gap_with_the_coupling_eV": 3.6, "valence_top_at": "near k = (0, 0.33, 0)", "conduction_bottom_at": "Γ", "valence_spin_splitting_meV": 0, "valence_spin_splitting_coefficient_α_eV_Å": 0, "conduction_spin_splitting_meV": 0, "conduction_spin_splitting_coefficient_α_eV_Å": 0}, "structure": {"cell": {"a": 9.835, "b": 6.961, "c": 10.195}, "sites": [["N", "8e", 0.2053, 0.0432, 0.108], ["H", "4d", 0.3893, 0.2523, 0.25], ["H", "4d", 0.4812, 0.578, 0.25], ["H", "8e", 0.1765, 0.4966, 0.5151], ["H", "8e", 0.1846, 0.1868, 0.1163], ["H", "8e", 0.3705, 0.6436, 0.6204], ["H", "8e", 0.4078, 0.0752, 0.0399], ["Zn", "4d", 0.0881, 0.9063, 0.25], ["C", "4d", 0.4082, 0.097, 0.25], ["C", "8e", 0.353, 0.0119, 0.1231], ["Te", "4d", 0.154, 0.5469, 0.25]], "relaxed_in": "r²SCAN+rVV10", "starting_structure": "a measured one from the Crystallography Open Database"}, "ground_state": {"method": "r²SCAN+rVV10", "program": "dft", "energy_above_hull_meV_per_atom": 51, "magnetic_order": "none"}, "notes_on_the_results": {"notes": ["Without the coupling, neither edge is a threefold level that lies clear of the other bands, so no split-off energy is given."]}, "run_times": {"this_property": ["r²SCAN single point, 2 runs (68 atoms): 8 s (16 k-points) and 13 s (54 k-points) on 16 vCPUs (AMD EPYC).", "r²SCAN single point with band energies, 2 runs (68 atoms, 16 k-points): 11 s (bands at 8 k-points) and 26 s (bands at 48 k-points) on 16 vCPUs.", "r²SCAN+SOC single point with band energies (68 atoms, 16 k-points, with a search for the band edges over many further k-points): 39 s on 16 vCPUs (AMD EPYC).", "Together these used 26 vCPU-minutes."]}}